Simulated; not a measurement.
{"formula": "Pt3InB", "space_group": "R-3m", "property": "optical response and colour of a metal", "method": {"name": "r²SCAN", "program": "dft", "known_error": "In our tests on 21 metals, its reflectance near 633 nm missed the measured one by 4 percentage points in the median, but by 19 to 28 in copper, TiN and AuAl₂, and in an earlier test by 38 in VN."}, "notes": ["The spectrum is that of independent particles, without local fields or spin–orbit coupling. The free electrons' damping isn't calculated, but taken as 0.1 eV. The transitions between bands are smeared by 0.1 eV, and their lifetimes, which would smooth peaks and dips, are left out.", "A reflectance is a flat surface's at normal incidence, and the colour is that of its mirror reflection in daylight. They and ε are means over polarisations. The film is free-standing and has that mean ε, and the sunlight is AM1.5G. The sphere is far smaller than the wavelength, and a value for a range is a mean over photon energy. The dip is the lowest clear local minimum from 390 to 750 nm, and its place is only rough.", "The lowest plasmon is taken as the first energy at which ε₁ rises through zero with an ε₂ under 2, or under 5 if that zero is sharp."], "structure": {"cell": {"a": 5.508, "c": 18.316}, "sites": [["Pt", "18h", 0.1668, 0.8332, 0.4143], ["In", "6c", 0, 0, 0.1192], ["B", "6c", 0, 0, 0.3321]], "relaxed_in": "r²SCAN", "starting_structure": "a guess, made by putting other elements into another crystal's structure, and relaxing or resizing it with learned potentials"}, "values": {"unscreened_plasma_energy_of_free_electrons_eV": 5.33, "least_unscreened_plasma_energy_over_polarisations_eV": 4.33, "polarisation_of_plasmon_and_onset": "along c", "lowest_plasmon_eV": null, "interband_onset_eV": null, "reflectance_percent": {"450 nm": 56, "550 nm": 53, "633 nm": 54, "650 nm": 55}, "permittivity_at_633_nm": {"ε1": -1.2, "ε2": 16}, "dip_in_reflectance": {"wavelength_nm": 590, "reflectance_percent": 52}, "interband_ε2": {"0.5 eV": 35, "0.75 eV": 40, "1 eV": 31, "1.25 eV": 29, "1.5 eV": 21, "2 eV": 16, "3 eV": 14, "5 eV": 6.4}, "plasmonic_quality_−ε1/ε2_at_633_nm": 0.07, "colour_CIELAB": {"L*": 78, "a*": 2, "b*": -3, "C*": 3}, "sunlight_absorbed_by_an_opaque_piece_percent": 39, "daylight_through_a_10_nm_film_percent": 26, "width_of_hyperbolic_range_eV": 0.0, "absorption_of_a_small_sphere_in_water_um2_per_um3": {"400 to 700 nm": 15, "700 to 1350 nm": 4.7}, "mean_interband_ε2_from_800_to_2500_nm": 32}, "ground_state": {"method": "r²SCAN", "program": "dft", "energy_above_hull_meV_per_atom": 0, "magnetic_order": "none"}, "notes_on_the_results": {"notes": ["The free electrons' plasma energy is 5.33 eV (4.3 across c and 6.9 along c). The plasmon is given for light polarised along c, where the crystal conducts best. That polarisation's ε₁ first rises through zero at 4.42 eV, but with an ε₂ of 4.5 that is too damped to count as a plasmon. With such a loss a zero counts only if its width is under a fifth of its energy, and this one's width is more than that energy. That polarisation has no plasmon up to 24 eV.", "Up to 8 eV, the mean ε₂ of the transitions between bands has a local peak of 40 at 0.7 eV. For light polarised along c, the ε₂ of the transitions between bands is already over 1 at 0.3 eV, the lowest energy that is looked at, so no onset is given.", "At 633 nm, by axis, ε is 2.8 + 17i across c and −9.2 + 14i along c. Depending on the polarisation, it reflects 49% across c and 64% along c, a contrast of 15 points.", "The absorption of a small sphere of it in water has no strong, clear peak between 0.5 and 5 eV, but rises to 63 μm² per μm³ by 5 eV. The sphere's plasmon needs ε₁ near −3.5 and a small ε₂.", "From 1.60 eV to 2.59 eV, ε₁ is negative for one polarisation and positive for another, and that is the widest of several such stretches. But to count as hyperbolic it has to be larger in size than ε₂ in both, and no such range is 0.05 eV wide. Within that stretch it comes nearest at 2.16 eV, where ε is 5.4 + 18i across c and −7.7 + 14i along c."]}, "run_times": {"this_property": ["r²SCAN single point with independent-particle optics (10 atoms, 432 k-points, 150 bands, k·p interpolation between the k-points): 98 s on 4 vCPUs (AMD EPYC)."]}}